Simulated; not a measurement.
{"material": "amorphous SiO₂/largely crystalline HfO₂ with an oxide layer of 75% Ge and 25% Pr", "family": "dipole layers between amorphous silica and largely crystalline hafnia", "design": {"dopant": "Ge", "codopant": "Pr", "share": 25}, "added_cations_1e14_per_cm2": {"Ge": 5.44, "Pr": 1.81}, "method": "Learned potentials made this structure. NEP89 quenched the two films, and PET-MAD relaxed them, and then, with every mass set to 25 u, melted the middle of the stack at 5000 K, held it at 3200 K for 4.5 ps, cooled it to 1400 K in 9 ps and then to 100 K, and relaxed it. r²SCAN in our DFT code at 500 eV (PAW, Γ point, dipole correction) then relaxed it for up to 12 steps, towards 0.12 eV/Å. Atoms tagged 0 stayed where the potentials put them, and those tagged 2 moved as one body. The undoped stacks' and crystalline oxides' values were calculated beforehand in our DFT code, with the same PAW files. A threshold shift is the vacuum step of a blank, which is the same stack with a layer of HfO₂, less this stack's. The learned potential is poor for open 4f shells, so it melted La in place of Pr, and only the DFT relaxation tells the two apart. There Pr is trivalent, with its 4f electrons held in the core, so their levels are left out of the gap.", "check_against_measurements": "This method missed its check: for six elements, differences between mean shifts were 0.32 V off, where 0.25 was allowed and predicting no change gives 0.44. That supports a large change's direction, and not its size. The other quantities are unchecked. No measured shift was compared for Ge. No measured shift was compared for Pr.", "limits": "There is no silicon channel, gate metal or fixed charge, and the layer was put at the interface by hand. The potentials have no explicit long-range electrostatics. PET-MAD's energies favour large dipoles more than r²SCAN's do, so it probably exaggerates differences between layers. The slab's free faces can set its gap. The melt's height is fixed by an assumed volume for each oxide, which the added thickness mostly repeats.", "note": "This is one small glass. Its step scatters from glass to glass by 0.6 to 1.2 V, depending on the layer, so only the mean of many is a prediction. A state's shares are as our DFT code divides it among the atoms, and another division would give other shares.", "caution": "Some of these results are doubtful; see the notes after them.", "zero_of_the_shifts": "The blank only adds HfO₂ to HfO₂, which should shift nothing, yet its vacuum step lies 0.26 ± 0.05 V from that of the stack with no layer, for an unknown cause. So the zero of these shifts is unsure by about that much, and those from the blank were mostly more negative than the measured ones. This layer's mean shift is negative from the blank and positive from the stack with no layer, so the calculation doesn't show which way it moves a threshold.", "threshold_shift_of_all_cells_V": {"mean": -0.194, "standard_error": 0.071, "cells": 126, "mean_from_the_stack_with_no_layer": 0.079}, "r2SCAN": {"vacuum_step_hafnia_less_silica_eV": 0.105, "slab_gap_eV": 3.324, "highest_filled_state_shares": {"O": 0.96, "Si": 0.0, "Hf": 0.04, "Ge": 0.0, "Pr": 0.0}, "lowest_empty_state_shares": {"O": 0.6, "Si": 0.06, "Hf": 0.04, "Ge": 0.28, "Pr": 0.02}, "threshold_shift_V": -2.032, "largest_force_left_eV_per_angstrom": 0.109, "dopants": {"Ge": {"effective_coordination_number": 3.95, "oxygen_bond_angstrom": 1.758, "share_of_its_oxygens_on_Si": 0.42, "share_of_its_oxygens_on_Hf": 0.5}, "Pr": {"effective_coordination_number": 5.72, "oxygen_bond_angstrom": 2.465, "share_of_its_oxygens_on_Si": 0.25, "share_of_its_oxygens_on_Hf": 0.58}}, "Si_O_Si_bridges": 42, "oxygens_on_one_Si": 12, "O_O_bonds": 0}, "structure_from_the_learned_potentials": {"cell_angstrom": [10.5, 10.5, 29.0], "elements": "O O O O Si O O Si Si Si O O Si O O O O Si Si O O O O O Si Si O Si O O O O O Si Si Si O Si Si Si Si O O O O O O Si O O O O O O O O O O Si Si Si O O Si O O Si O O O Si O O O O O Hf O O Hf O O O O Hf O O O O O O O Hf O Hf O Hf O O Hf O O Hf Hf Hf Hf O Hf Hf O O Hf O O Hf O O O O O O Hf Hf O Hf O O O O O Hf Hf Hf O O Hf O Hf O O Hf O O O O Ge Ge Pr O O Pr O O Ge O Ge O O O O Ge O Ge O O O O", "tags": "10110100000110001001000101100101011111111000110110010101111011101001000121111222212212211111221112221112111221121212212121112112121222221221122211111111111111111111111", "positions_angstrom": [[1.975, 5.729, 10.296], [8.428, 9.501, 7.273], [1.295, 2.489, 9.449], [0.404, 4.083, 19.428], [6.46, 1.243, 5.797], [6.476, 9.04, 11.858], [7.334, 5.438, 5.514], [0.918, 10.482, 6.311], [5.293, 10.36, 8.042], [8.407, 6.592, 5.972], [3.147, 2.494, 5.88], [10.295, 6.595, 12.562], [7.788, 8.345, 11.188], [2.041, 4.934, 5.85], [6.105, 4.55, 7.764], [6.341, 0.931, 7.389], [5.227, 0.123, 9.615], [0.314, 2.493, 8.124], [7.405, 8.448, 7.969], [2.108, 9.767, 9.946], [0.814, 1.424, 7.034], [8.409, 8.034, 5.142], [5.873, 8.886, 7.58], [3.578, 7.675, 10.673], [0.693, 5.272, 6.718], [5.421, 10.137, 12.422], [5.664, 1.154, 11.867], [3.574, 0.929, 5.925], [9.287, 2.164, 8.517], [5.361, 2.794, 9.658], [3.861, 0.274, 7.401], [3.862, 9.762, 12.109], [2.281, 0.068, 5.413], [0.732, 9.402, 9.129], [6.452, 3.509, 14.554], [9.153, 3.522, 13.564], [9.541, 4.606, 14.656], [0.73, 6.342, 9.492], [9.105, 1.226, 9.821], [9.263, 5.802, 11.571], [2.76, 8.973, 11.212], [7.872, 6.982, 7.464], [10.147, 10.115, 5.362], [5.003, 0.852, 5.127], [3.61, 5.519, 12.265], [0.389, 7.921, 9.692], [0.218, 3.897, 7.383], [5.959, 1.423, 10.293], [4.615, 5.332, 9.858], [9.927, 5.966, 5.947], [1.153, 6.205, 7.946], [9.098, 9.037, 11.946], [7.592, 0.254, 5.136], [1.611, 1.104, 11.966], [3.555, 4.084, 7.891], [7.542, 1.146, 10.116], [5.352, 2.402, 14.934], [9.0, 4.329, 12.169], [0.932, 2.289, 11.017], [6.264, 4.364, 6.132], [3.481, 6.051, 10.768], [10.007, 10.388, 9.55], [1.635, 8.638, 12.364], [4.898, 4.13, 8.804], [9.831, 1.985, 11.058], [6.743, 2.852, 5.682], [3.355, 4.049, 6.265], [7.755, 2.774, 13.864], [0.94, 9.397, 7.515], [4.732, 4.597, 5.576], [8.635, 9.6, 5.664], [7.641, 8.554, 9.582], [4.498, 9.559, 22.058], [4.857, 2.985, 17.885], [5.029, 5.75, 17.362], [8.611, 4.315, 20.286], [6.81, 4.589, 17.803], [7.267, 0.812, 23.817], [1.969, 9.557, 21.852], [0.727, 2.559, 23.44], [7.267, 7.815, 23.829], [5.388, 10.094, 14.026], [7.267, 4.308, 23.824], [4.824, 4.313, 23.866], [0.398, 7.954, 16.745], [4.824, 7.807, 23.869], [4.502, 2.561, 22.053], [7.844, 6.276, 18.432], [5.012, 0.719, 20.002], [3.684, 3.988, 20.214], [7.382, 9.625, 19.005], [5.945, 4.664, 13.487], [5.972, 2.56, 23.446], [9.746, 9.558, 22.06], [2.237, 3.806, 18.851], [8.998, 0.966, 20.202], [5.448, 2.724, 19.801], [4.825, 0.812, 23.869], [7.218, 6.068, 21.868], [5.971, 9.559, 23.45], [0.861, 5.988, 16.08], [2.77, 5.795, 18.547], [3.784, 2.501, 16.206], [0.722, 6.06, 23.442], [9.233, 2.738, 19.181], [9.434, 9.628, 19.528], [7.276, 2.726, 18.688], [3.384, 7.809, 22.337], [5.966, 6.06, 23.45], [5.951, 4.758, 19.692], [9.301, 9.237, 17.451], [8.631, 7.811, 22.351], [2.388, 1.665, 14.716], [7.217, 9.561, 21.864], [4.568, 6.223, 19.384], [4.501, 6.061, 22.05], [10.079, 4.313, 23.871], [2.384, 3.91, 16.876], [2.02, 7.812, 23.816], [4.038, 7.969, 20.338], [9.747, 6.063, 22.056], [9.533, 5.982, 19.587], [5.661, 9.349, 20.142], [0.87, 10.017, 19.233], [3.387, 4.31, 22.334], [1.201, 10.139, 16.478], [2.447, 7.857, 16.514], [1.974, 2.562, 21.852], [5.773, 7.818, 18.766], [2.02, 4.306, 23.809], [3.092, 5.871, 16.456], [3.389, 0.81, 22.335], [8.635, 4.312, 22.349], [10.08, 0.811, 23.869], [9.75, 2.563, 22.057], [0.726, 9.557, 23.441], [8.972, 7.823, 20.293], [8.637, 0.811, 22.346], [2.02, 0.807, 23.805], [0.234, 7.08, 18.476], [7.434, 8.112, 17.577], [1.971, 6.066, 21.856], [10.078, 7.808, 23.873], [7.222, 2.565, 21.862], [2.512, 1.755, 18.16], [5.912, 10.45, 15.712], [1.509, 2.234, 13.373], [3.009, 9.295, 14.868], [4.301, 0.378, 16.298], [6.245, 8.786, 16.175], [9.536, 0.55, 15.602], [10.251, 2.278, 13.841], [3.616, 4.396, 14.968], [10.448, 8.308, 12.857], [1.364, 3.497, 12.083], [1.236, 0.614, 17.959], [8.994, 7.007, 16.198], [0.059, 8.902, 14.499], [7.921, 6.738, 11.455], [7.408, 0.742, 15.924], [4.404, 5.447, 13.794], [9.127, 4.356, 17.514], [9.696, 5.375, 16.183], [10.229, 1.6, 17.69], [6.931, 4.287, 15.869], [9.914, 5.59, 10.083], [4.001, 6.912, 14.674]]}, "structure_after_r2SCAN": {"cell_angstrom": [10.5, 10.5, 29.0], "elements": "O O O O Si O O Si Si Si O O Si O O O O Si Si O O O O O Si Si O Si O O O O O Si Si Si O Si Si Si Si O O O O O O Si O O O O O O O O O O Si Si Si O O Si O O Si O O O Si O O O O O Hf O O Hf O O O O Hf O O O O O O O Hf O Hf O Hf O O Hf O O Hf Hf Hf Hf O Hf Hf O O Hf O O Hf O O O O O O Hf Hf O Hf O O O O O Hf Hf Hf O O Hf O Hf O O Hf O O O O Ge Ge Pr O O Pr O O Ge O Ge O O O O Ge O Ge O O O O", "tags": "10110100000110001001000101100101011111111000110110010101111011101001000121111222212212211111221112221112111221121212212121112112121222221221122211111111111111111111111", "positions_angstrom": [[1.948, 5.721, 10.273], [8.428, 9.501, 7.273], [1.27, 2.485, 9.463], [0.203, 4.226, 19.393], [6.46, 1.243, 5.797], [6.45, 9.091, 11.879], [7.334, 5.438, 5.514], [0.918, 10.482, 6.311], [5.293, 10.36, 8.042], [8.407, 6.592, 5.972], [3.147, 2.494, 5.88], [10.262, 6.669, 12.538], [7.751, 8.394, 11.19], [2.041, 4.934, 5.85], [6.105, 4.55, 7.764], [6.341, 0.931, 7.389], [5.21, 0.132, 9.607], [0.314, 2.493, 8.124], [7.405, 8.448, 7.969], [2.077, 9.822, 9.934], [0.814, 1.424, 7.034], [8.409, 8.034, 5.142], [5.873, 8.886, 7.58], [3.525, 7.706, 10.591], [0.693, 5.272, 6.718], [5.367, 10.18, 12.422], [5.649, 1.188, 11.857], [3.574, 0.929, 5.925], [9.287, 2.164, 8.517], [5.35, 2.795, 9.642], [3.861, 0.274, 7.401], [3.834, 9.804, 12.037], [2.281, 0.068, 5.413], [0.715, 9.421, 9.128], [6.307, 3.627, 14.531], [9.014, 3.635, 13.576], [9.356, 4.76, 14.636], [0.709, 6.356, 9.489], [9.081, 1.224, 9.812], [9.226, 5.864, 11.563], [2.73, 8.998, 11.182], [7.872, 6.982, 7.464], [10.147, 10.115, 5.362], [5.003, 0.852, 5.127], [3.545, 5.611, 12.245], [0.387, 7.936, 9.677], [0.218, 3.897, 7.383], [5.945, 1.427, 10.287], [4.592, 5.337, 9.846], [9.927, 5.966, 5.947], [1.153, 6.205, 7.946], [9.076, 9.097, 11.888], [7.592, 0.254, 5.136], [1.508, 1.141, 12.026], [3.555, 4.084, 7.891], [7.518, 1.129, 10.083], [5.19, 2.527, 14.881], [8.954, 4.389, 12.143], [0.874, 2.308, 11.032], [6.264, 4.364, 6.132], [3.449, 6.081, 10.736], [9.98, 10.391, 9.527], [1.607, 8.672, 12.328], [4.898, 4.13, 8.804], [9.775, 1.994, 11.051], [6.743, 2.852, 5.682], [3.355, 4.049, 6.265], [7.603, 2.903, 13.816], [0.94, 9.397, 7.515], [4.732, 4.597, 5.576], [8.635, 9.6, 5.664], [7.612, 8.584, 9.575], [4.243, 9.741, 22.014], [4.681, 3.152, 17.854], [4.841, 5.928, 17.324], [8.395, 4.491, 20.242], [6.601, 4.754, 17.781], [7.012, 0.995, 23.774], [1.714, 9.739, 21.808], [0.472, 2.741, 23.396], [7.012, 7.997, 23.786], [5.249, 10.182, 14.015], [7.012, 4.49, 23.78], [4.569, 4.495, 23.822], [0.246, 8.102, 16.78], [4.568, 7.989, 23.825], [4.248, 2.743, 22.009], [7.645, 6.438, 18.38], [4.796, 0.908, 19.971], [3.46, 4.139, 20.173], [7.178, 9.815, 18.979], [5.83, 4.817, 13.488], [5.717, 2.742, 23.403], [9.49, 9.741, 22.017], [2.027, 3.979, 18.8], [8.795, 1.157, 20.163], [5.247, 2.912, 19.811], [4.57, 0.994, 23.825], [6.963, 6.25, 21.825], [5.716, 9.741, 23.406], [0.68, 6.149, 16.057], [2.571, 5.951, 18.494], [3.637, 2.659, 16.189], [0.467, 6.242, 23.399], [9.033, 2.916, 19.136], [9.216, 9.815, 19.515], [7.069, 2.912, 18.692], [3.129, 7.992, 22.294], [5.712, 6.242, 23.406], [5.73, 4.946, 19.657], [9.123, 9.404, 17.425], [8.376, 7.993, 22.307], [2.242, 1.763, 14.734], [6.962, 9.743, 21.821], [4.356, 6.413, 19.345], [4.246, 6.244, 22.006], [9.824, 4.495, 23.827], [2.202, 4.056, 16.818], [1.765, 7.995, 23.772], [3.8, 8.15, 20.29], [9.492, 6.245, 22.013], [9.307, 6.159, 19.574], [5.426, 9.535, 20.106], [0.654, 10.184, 19.193], [3.132, 4.493, 22.291], [1.055, 10.275, 16.467], [2.289, 7.995, 16.511], [1.719, 2.744, 21.808], [5.593, 7.985, 18.764], [1.765, 4.489, 23.765], [2.913, 6.014, 16.42], [3.134, 0.992, 22.291], [8.38, 4.494, 22.306], [9.825, 0.993, 23.825], [9.495, 2.745, 22.013], [0.47, 9.739, 23.398], [8.725, 7.999, 20.242], [8.382, 0.993, 22.303], [1.765, 0.99, 23.762], [0.063, 7.223, 18.486], [7.254, 8.282, 17.573], [1.716, 6.248, 21.812], [9.823, 7.99, 23.83], [6.967, 2.748, 21.819], [2.325, 1.92, 18.149], [5.77, 10.606, 15.691], [1.371, 2.323, 13.395], [2.872, 9.44, 14.888], [4.151, 0.524, 16.264], [6.078, 8.943, 16.163], [9.406, 0.642, 15.593], [10.117, 2.398, 13.876], [3.492, 4.542, 14.949], [10.417, 8.386, 12.832], [1.289, 3.542, 12.069], [1.055, 0.777, 17.929], [8.838, 7.185, 16.167], [0.014, 9.056, 14.439], [7.88, 6.789, 11.448], [7.254, 0.914, 15.877], [4.295, 5.602, 13.798], [8.94, 4.523, 17.492], [9.51, 5.541, 16.165], [10.049, 1.756, 17.626], [6.778, 4.384, 15.856], [9.876, 5.637, 10.071], [3.835, 7.071, 14.63]]}, "notes_on_the_results": {"known_limit": "Where our DFT code holds a lanthanide's 4f shell in the core, it uses pslibrary's PAW files with an added f projector. That projector was set by agreement with VASP, so a repeat in VASP isn't wholly independent. "}, "run_times": ["melt and quench of 2 cells with the learned potential PET-MAD, 64 runs (167 atoms): 2,354 to 7,652 s each on 4 vCPUs (AMD EPYC, Intel Xeon).", "r²SCAN relaxation in our DFT code, 128 runs (167 atoms): 115 to 1,089 s each on 16 vCPUs (AMD EPYC, Intel Xeon).", "HSE06 single point in our DFT code, 4 runs (167 atoms): 449 to 905 s each on 16 vCPUs (AMD EPYC, Intel Xeon)."]}